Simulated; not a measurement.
{"formula": "Ca9Sn3O2", "space_group": "P-3m1", "property": "surface energy and band edges", "of": {"face": "(1 0 -1 0)", "terminations": ["2 Ca, with CaSnO at 0.99 Å, 2 Ca at 1.97 Å and CaSnO at 2.95 Å beneath it as cut", "CaSn, with 2 Ca at 1.02 Å beneath it as cut"]}, "method": {"name": "r²SCAN on a slab, with HSE06 for the band edges that are marked so", "program": "dft", "known_error": "In our tests on ten faces, ionisation energies were on average 0.4 eV off in HSE06 and 0.8 in r²SCAN, and up to 1.1 and 1.7 too low (MgO), and seven faces' affinities 0.3 and 0.4 eV off on average, and up to 0.9 and 1.2; the surface energy is untested."}, "notes": ["The band edges given are the crystal's own.", "The surface stress is rough: in our test on one face of a metal, it went from 0.8 to 1.9 N/m with the mesh and the thickness.", "The cut breaks 17.1 Ca–Sn (3.44 to 3.45 Å) and 1.7 Ca–O (2.43 Å) bonds per nm², for the two new faces together.", "The slab's two sides differ, so its energy and stress are their means, and any pair of numbers is in the order of the terminations.", "The slab is bare and stoichiometric. A learned potential (PET-OMat) chose its cut and starting positions, from which r²SCAN relaxed it, with its middle held. A reconstruction may have been missed.", "The values leave out spin–orbit coupling."], "caution": "Some of these results are doubtful; see the notes after them.", "structure": {"cell": {"a": 6.902, "c": 8.457}, "sites": [["Ca", "3e", 0.5, 0, 0], ["Ca", "6i", 0.1707, 0.8293, 0.3274], ["Sn", "1a", 0, 0, 0], ["Sn", "2d", "1/3", "2/3", 0.667], ["O", "2d", "1/3", "2/3", 0.1637]], "relaxed_in": "r²SCAN", "starting_structure": "a calculated one from the Alexandria database", "slab": {"atoms": 42, "thickness_A": 17.9, "surface_cell": {"a": 6.9, "b": 8.46, "gamma": 90.0}}}, "values": {"mean_surface_energy_J_per_m2": 0.92, "ionisation_energy_eV": [3.34, 3.47], "electron_affinity_eV": [3.02, 3.15], "ionisation_energy_hse06_eV": [3.48, 3.62], "electron_affinity_hse06_eV": [2.95, 3.08], "work_function_eV": [3.08, 3.21], "mean_tensile_surface_stress_averaged_over_directions_N_per_m": 0.5, "outer_atoms_move_out_from_slab_middle_A": [{"Ca": -0.14}, {"Ca": -0.07, "Sn": -0.18}]}, "ground_state": {"method": "r²SCAN", "program": "dft", "energy_above_hull_meV_per_atom": 20, "magnetic_order": "none"}, "notes_on_the_results": {"notes": ["The slab has next to no gap, because its faces have states of their own or charge passes between them. Moments or a larger reconstruction could open a gap and lower the energy.", "HSE06 was run on a mesh that is coarse for a slab with no gap, so its band edges are less sure.", "Another cut of this face gives 0.86 J/m².", "The remaining notes are on the crystal's structure and ground state.", "In r²SCAN, a gap as narrow as this crystal's is often half the real one, or less."]}, "run_times": {"this_property": ["The learned potential PET-OMat, first guess at the structure, which DFT may not use (14 atoms): 8 s on 4 vCPUs (Intel Xeon).", "The learned potential PET-OMat, screening and relaxations of candidate slabs, 3 runs (at most 128 atoms): from 45 s (1 face) to 6.2 min (12 faces) on 16 vCPUs (AMD EPYC), summing to 8.2 min.", "r²SCAN relaxation in a fixed cell (42 atoms, 8 k-points, cell with vacuum, 7 steps): 4.4 min on 4 vCPUs (Intel Xeon).", "r²SCAN single point, 3 runs: from 11 s (14 atoms, 100 k-points) to 72 s (42 atoms, 10 k-points, cell with vacuum) on 4 vCPUs, summing to 2.0 min.", "r²SCAN relaxation in a fixed cell, 9 runs (cell with vacuum): from 11 s (28 atoms, 16 k-points, 5 steps) to 92 s (42 atoms, 30 k-points, 5 steps) on 16 vCPUs (AMD EPYC), summing to 7.0 min.", "r²SCAN single point, 12 runs: from 13 s (14 atoms, 8×8×8 k-mesh) to 86 s (42 atoms, 56 k-points, cell with vacuum) on 16 vCPUs (AMD EPYC), summing to 8.2 min.", "r²SCAN single point, 3 runs (28 atoms, cell with vacuum): from 13 s to 41 s (both of those: 9 k-points) on 4 vCPUs (AMD EPYC), summing to 78 s.", "r²SCAN single point with band energies, 3 runs (cell with vacuum): from 64 s (42 atoms, 20 k-points, bands at 16 k-points) to 2.2 min (70 atoms, 10 k-points, bands at 14 k-points) on 16 vCPUs (AMD EPYC), summing to 5.3 min.", "r²SCAN single point with band energies, 2 runs (14 atoms, bands at 1 k-point): 14 s (4×4×4 k-mesh) and 15 s (72 k-points) on 4 vCPUs (AMD EPYC).", "HSE06 single point with band energies (14 atoms, 4×4×4 k-mesh, bands at 2 k-points): 25 s on 16 vCPUs (AMD EPYC 9R45).", "HSE06 single point, 4 runs (cell with vacuum): from 40 s (28 atoms, 9 k-points) to 3.0 min (42 atoms, 6 k-points) on 16 vCPUs (AMD EPYC), summing to 5.9 min.", "Together these used 9.9 vCPU-hours.", "These runs were for 4 cuts of its faces together."]}}